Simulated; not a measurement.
{"material": "amorphous Al₀.₆Si₀.₄O₀.₆₈N₀.₆₈ on Si", "family": "amorphous insulators on silicon, germanium and other cubic channels", "design": {"channel": "Si", "host": "Al", "guest": "Si", "share": 0.4, "nitrogen": 0.5}, "what": "one periodic stack of amorphous Al₀.₆Si₀.₄O₀.₆₈N₀.₆₈ and Si(001), with two interfaces", "formula": "Al37N49O48Si113", "method": "A stack is periodic, with two abrupt interfaces on Si(001), and has no native oxide, interlayer, hydrogen or fixed charge. The insulator has just enough extra anions to take the electrons of the faces' cut bonds. The insulator was melted and quenched between the faces by the learned potential PET-MAD, with every mass set to 25 u, under restraints that keep the channel whole, its back bonds free of anions, the anions apart and the film unpolarised. Then r²SCAN relaxed it for up to about eight steps at one k-point, with the channel's inner planes held, and lined up the two sides by the potentials at their atoms. The insulator's edges are medians over 6 cells of the glass alone, which PET-MAD quenched and r²SCAN relaxed. They are from PBE0 with 1/ε∞ of exact exchange, in one snapshot of PET-MAD's zero-point and 300 K vibrations. The channel's edges are HSE06's at r²SCAN's lattice, with the valence edge raised as spin–orbit coupling raises r²SCAN's. The code is our DFT code, but for the channel's lattice and spin–orbit shift and the glass's ε∞, which are VASP's.", "check_against_measurements": {"summary": "This method failed its check, against internal photoemission from one group on 12 channels and photoemission from seven groups on silicon. Between channels, a change in the insulator's conduction edge over the channel's valence edge was 0.68 eV off (root mean square), where 0.5 was allowed and predicting no change gives 0.70. A change of insulator was 0.69 eV off for electrons, against 0.64, and 0.87 for holes, against 0.92. Without silica, both were about twice as far off as predicting no change. Against internal photoemission, the conduction edges of insulators other than silica lay 0.5 eV too low on silicon, on average, and 0.5 eV too high on germanium. Barriers for holes were 0.7 eV too high on average, and Al₂O₃'s and HfO₂'s on silicon 0.9 to 2.3 eV too high. Nine of the alloy channels weren't compared, SiGe among them. The channel's gap, which the barrier for electrons subtracts, is unchecked, as are the density, the permittivity and the bonds.", "properties": {}}, "caveats": ["The potential feels no long-range field, and it sets where the ions near the interface end up, and so the interface's dipole. Melting eight pairs again in r²SCAN moved their mean barriers by up to 0.7 eV, and the standard errors leave that out.", "A stack has a gap if r²SCAN gives it over 0.3 eV at its one k-point. The others are averaged in, and the mean is unsound if they are the majority.", "By our own rule, a cell is partly crystallised if its cations' strongest Bragg peak is over half a perfect crystal's. Glassy ones have 0.15 to 0.4 of it, and some lie between.", "The hybrid's gaps of these glasses can miss those of real films by about 2 eV either way. Silica's is 9.9 eV against a measured 8.9 (Afanas'ev and Stesmans, 2000)."], "why_null": "On silicon, melts by this potential put the conduction edges of Al₂O₃, AlN and ZrO₂ 0.9 to 1.7 eV below those from internal photoemission, so such melts' barriers are left null where the cations are mostly Al or mostly Zr.", "against_photoemission": "This very pair wasn't compared. In the check's Al₂O₃ on Si, the insulator's conduction edge over the channel's valence edge is 1.37 eV below the median of 4 series of measurements (whose values span 0.6 eV), and the barrier for holes is 1.87 eV above the median of 6 series of measurements (whose values span 1.0 eV). In the check's AlN on Si, the insulator's conduction edge over the channel's valence edge is 1.70 eV below one group's measured value, and the barrier for holes is 0.53 eV below what follows from that group's gap of the insulator. Nitrogen moves the valence edge, and this design may miss by another amount.", "this_stack": {"electron_barrier_ev": null, "hole_barrier_ev": null, "r2scan_gap_at_one_k_point_ev": 1.085}, "mean_of_all_stacks": {"electron_barrier_ev": null, "hole_barrier_ev": null, "percent_with_a_gap": 60.0}, "partly_crystallised": false, "strongest_bragg_peak_of_the_cations": 0.169, "mean_atom_of_the_channel_faces": {"bonds_to_insulator_anions": 2.0, "bonds_to_insulator_cations": 0.375, "bonds_along_the_face": 0.0, "share_with_under_four_bonds": 0.0}, "largest_force_left_ev_angstrom": 0.098, "quench_ps": 13.8, "structure_from_learned_potential": {"lattice_angstrom": [[10.88, 0.0, 0.0], [0.0, 10.88, 0.0], [0.0, 0.0, 30.994]], "sites_fractional": [["Si", 0.9883, 0.9652, 0.4363], ["Si", 0.2844, 0.2648, 0.4446], ["Si", 0.0361, 0.5203, 0.4475], ["Si", 0.249, 0.73, 0.4393], ["Si", 0.5186, 0.0103, 0.4385], ["Si", 0.7129, 0.2325, 0.4382], ["Si", 0.4741, 0.4774, 0.4374], ["Si", 0.7852, 0.769, 0.4349], ["Si", 0.1296, 0.3693, 0.4011], ["Si", 0.3773, 0.1237, 0.396], ["Si", 0.1304, 0.8625, 0.3931], ["Si", 0.3785, 0.6227, 0.3927], ["Si", 0.6188, 0.3736, 0.3924], ["Si", 0.8799, 0.1297, 0.4], ["Si", 0.6288, 0.8691, 0.3951], ["Si", 0.8919, 0.6186, 0.3968], ["Si", 0.0029, 0.2516, 0.354], ["Si", 0.2499, 0.0002, 0.3521], ["Si", 0.0009, 0.746, 0.3496], ["Si", 0.2457, 0.4966, 0.3525], ["Si", 0.4974, 0.2472, 0.3496], ["Si", 0.7534, 0.0036, 0.3531], ["Si", 0.5023, 0.7496, 0.3506], ["Si", 0.7532, 0.5015, 0.3528], ["Si", 0.125, 0.125, 0.3071], ["Si", 0.375, 0.375, 0.3071], ["Si", 0.125, 0.625, 0.3071], ["Si", 0.375, 0.875, 0.3071], ["Si", 0.625, 0.125, 0.3071], ["Si", 0.875, 0.375, 0.3071], ["Si", 0.625, 0.625, 0.3071], ["Si", 0.875, 0.875, 0.3071], ["Si", 0.0, 0.0, 0.2633], ["Si", 0.25, 0.25, 0.2633], ["Si", 0.0, 0.5, 0.2633], ["Si", 0.25, 0.75, 0.2633], ["Si", 0.5, 0.0, 0.2633], ["Si", 0.75, 0.25, 0.2633], ["Si", 0.5, 0.5, 0.2633], ["Si", 0.75, 0.75, 0.2633], ["Si", 0.125, 0.375, 0.2194], ["Si", 0.375, 0.125, 0.2194], ["Si", 0.125, 0.875, 0.2194], ["Si", 0.375, 0.625, 0.2194], ["Si", 0.625, 0.375, 0.2194], ["Si", 0.875, 0.125, 0.2194], ["Si", 0.625, 0.875, 0.2194], ["Si", 0.875, 0.625, 0.2194], ["Si", 0.0, 0.25, 0.1755], ["Si", 0.25, 0.0, 0.1755], ["Si", 0.0, 0.75, 0.1755], ["Si", 0.25, 0.5, 0.1755], ["Si", 0.5, 0.25, 0.1755], ["Si", 0.75, 0.0, 0.1755], ["Si", 0.5, 0.75, 0.1755], ["Si", 0.75, 0.5, 0.1755], ["Si", 0.125, 0.125, 0.1316], ["Si", 0.375, 0.375, 0.1316], ["Si", 0.125, 0.625, 0.1316], ["Si", 0.375, 0.875, 0.1316], ["Si", 0.625, 0.125, 0.1316], ["Si", 0.875, 0.375, 0.1316], ["Si", 0.625, 0.625, 0.1316], ["Si", 0.875, 0.875, 0.1316], ["Si", 0.9958, 0.0024, 0.0899], ["Si", 0.2519, 0.2464, 0.0894], ["Si", 0.9969, 0.5055, 0.0872], ["Si", 0.2458, 0.7591, 0.0859], ["Si", 0.4951, 0.0021, 0.0859], ["Si", 0.7508, 0.2513, 0.088], ["Si", 0.5035, 0.5056, 0.086], ["Si", 0.751, 0.7456, 0.0847], ["Si", 0.1244, 0.3722, 0.0493], ["Si", 0.3681, 0.1279, 0.0407], ["Si", 0.1142, 0.8894, 0.0428], ["Si", 0.3766, 0.6381, 0.0429], ["Si", 0.6406, 0.3834, 0.0429], ["Si", 0.8772, 0.1265, 0.0455], ["Si", 0.6241, 0.8791, 0.043], ["Si", 0.8785, 0.6224, 0.0367], ["Si", 0.0031, 0.2544, 0.0023], ["Si", 0.1997, 0.0484, 0.9964], ["Si", 0.9803, 0.7781, 0.9951], ["Si", 0.2711, 0.4763, 0.0095], ["Si", 0.4897, 0.277, 0.0056], ["Si", 0.7665, 0.9879, 0.0012], ["Si", 0.5175, 0.7486, 0.9958], ["Si", 0.7922, 0.4619, 0.9903], ["N", 0.9613, 0.2435, 0.6701], ["N", 0.7327, 0.3435, 0.7086], ["N", 0.0933, 0.7474, 0.5368], ["O", 0.6833, 0.9533, 0.5354], ["Al", 0.0879, 0.3121, 0.7696], ["Al", 0.8322, 0.5565, 0.881], ["Si", 0.9871, 0.9637, 0.8589], ["N", 0.9118, 0.3081, 0.7581], ["Al", 0.7531, 0.1999, 0.7538], ["Si", 0.636, 0.6168, 0.505], ["O", 0.8515, 0.8232, 0.5554], ["Si", 0.9541, 0.9895, 0.7601], ["N", 0.9141, 0.6645, 0.8398], ["O", 0.2439, 0.1301, 0.8892], ["O", 0.999, 0.0684, 0.8992], ["Al", 0.4083, 0.4573, 0.5183], ["N", 0.0241, 0.9026, 0.7239], ["N", 0.0427, 0.4189, 0.8153], ["Si", 0.1184, 0.1671, 0.9136], ["N", 0.3895, 0.8605, 0.5798], ["N", 0.8784, 0.8898, 0.9775], ["O", 0.2477, 0.1763, 0.4846], ["Si", 0.3059, 0.0422, 0.6722], ["Al", 0.6257, 0.5997, 0.9276], ["Si", 0.2716, 0.7601, 0.6671], ["Si", 0.5245, 0.3208, 0.7948], ["O", 0.2242, 0.1625, 0.6593], ["Al", 0.6029, 0.0773, 0.5131], ["O", 0.9631, 0.4803, 0.9031], ["O", 0.687, 0.5469, 0.6239], ["Al", 0.8889, 0.4954, 0.5422], ["N", 0.6264, 0.8186, 0.6223], ["N", 0.8445, 0.9088, 0.8715], ["O", 0.7409, 0.2401, 0.9035], ["N", 0.0578, 0.7303, 0.9493], ["Si", 0.4163, 0.5536, 0.7646], ["O", 0.7262, 0.1785, 0.6445], ["O", 0.6182, 0.6194, 0.7003], ["O", 0.8685, 0.0995, 0.5141], ["N", 0.2175, 0.5097, 0.9587], ["Si", 0.6816, 0.3378, 0.5302], ["N", 0.6245, 0.115, 0.4565], ["Al", 0.5291, 0.7527, 0.7183], ["O", 0.9655, 0.6614, 0.7513], ["Al", 0.2163, 0.8643, 0.5959], ["O", 0.0375, 0.8357, 0.6107], ["O", 0.7255, 0.3267, 0.4801], ["O", 0.3478, 0.506, 0.7178], ["O", 0.7298, 0.6926, 0.4759], ["N", 0.4494, 0.7076, 0.7672], ["Si", 0.8589, 0.6614, 0.7852], ["O", 0.8632, 0.987, 0.6594], ["Al", 0.7381, 0.8685, 0.666], ["O", 0.9097, 0.122, 0.5951], ["O", 0.7943, 0.524, 0.7741], ["Al", 0.5614, 0.653, 0.6428], ["O", 0.716, 0.6855, 0.8836], ["O", 0.5801, 0.7279, 0.5371], ["Si", 0.1611, 0.8654, 0.5106], ["Al", 0.1595, 0.8534, 0.9259], ["N", 0.4548, 0.0185, 0.6512], ["N", 0.413, 0.2045, 0.8066], ["N", 0.2773, 0.522, 0.55], ["N", 0.7602, 0.779, 0.795], ["N", 0.1776, 0.6841, 0.701], ["O", 0.7265, 0.5126, 0.5291], ["Al", 0.6695, 0.4891, 0.732], ["Al", 0.3618, 0.4487, 0.9363], ["N", 0.8143, 0.0439, 0.7577], ["N", 0.5363, 0.1403, 0.8812], ["Al", 0.68, 0.3053, 0.8547], ["O", 0.3482, 0.3605, 0.8885], ["N", 0.1082, 0.1671, 0.9698], ["N", 0.1075, 0.8613, 0.8697], ["N", 0.6558, 0.2299, 0.8016], ["Al", 0.4285, 0.8366, 0.5233], ["Al", 0.3782, 0.2046, 0.8713], ["O", 0.2318, 0.9658, 0.9543], ["N", 0.4615, 0.5774, 0.9055], ["N", 0.222, 0.9091, 0.6558], ["Al", 0.519, 0.0215, 0.7073], ["O", 0.0564, 0.2211, 0.541], ["Si", 0.4709, 0.8804, 0.6264], ["Al", 0.3961, 0.429, 0.6672], ["Al", 0.19, 0.5193, 0.6977], ["Si", 0.1574, 0.6211, 0.9302], ["O", 0.4833, 0.9701, 0.4924], ["O", 0.9086, 0.4919, 0.6805], ["N", 0.7146, 0.0408, 0.9507], ["Si", 0.0743, 0.4381, 0.8694], ["O", 0.5507, 0.2244, 0.9609], ["N", 0.5124, 0.5549, 0.4839], ["Al", 0.4115, 0.4846, 0.8567], ["N", 0.4315, 0.7642, 0.668], ["N", 0.3584, 0.0575, 0.7255], ["O", 0.8332, 0.3304, 0.554], ["Al", 0.8346, 0.9432, 0.5131], ["Al", 0.8528, 0.3568, 0.9192], ["Si", 0.7955, 0.7767, 0.8491], ["N", 0.5243, 0.3303, 0.6535], ["O", 0.2378, 0.6889, 0.6185], ["Al", 0.0901, 0.7558, 0.7425], ["Si", 0.9143, 0.1958, 0.5501], ["N", 0.3907, 0.3865, 0.9889], ["O", 0.6367, 0.2007, 0.5449], ["N", 0.027, 0.9973, 0.8077], ["Al", 0.6849, 0.8215, 0.5674], ["N", 0.7481, 0.4888, 0.9347], ["N", 0.1618, 0.613, 0.4579], ["Si", 0.9756, 0.7437, 0.5736], ["N", 0.2914, 0.8131, 0.4863], ["Al", 0.0863, 0.6966, 0.8442], ["O", 0.8572, 0.7527, 0.6627], ["Al", 0.6993, 0.9179, 0.7669], ["Si", 0.8882, 0.4091, 0.8017], ["Si", 0.8901, 0.3553, 0.7015], ["O", 0.618, 0.6465, 0.981], ["N", 0.926, 0.602, 0.5877], ["N", 0.8957, 0.3416, 0.976], ["N", 0.0024, 0.4967, 0.501], ["O", 0.0806, 0.2991, 0.8923], ["Si", 0.6361, 0.2534, 0.6774], ["O", 0.4811, 0.8017, 0.9462], ["Si", 0.8696, 0.1365, 0.6444], ["Al", 0.847, 0.5932, 0.6406], ["N", 0.5324, 0.442, 0.761], ["Al", 0.145, 0.1091, 0.5177], ["O", 0.6086, 0.1553, 0.7172], ["O", 0.1841, 0.1857, 0.7746], ["O", 0.1844, 0.973, 0.5496], ["Al", 0.9907, 0.8713, 0.6653], ["N", 0.3807, 0.3738, 0.4657], ["O", 0.3099, 0.9767, 0.8039], ["N", 0.6331, 0.8873, 0.7125], ["Al", 0.5576, 0.0972, 0.8238], ["O", 0.4204, 0.7939, 0.8596], ["N", 0.1585, 0.5718, 0.8765], ["N", 0.563, 0.9552, 0.7973], ["O", 0.3415, 0.5145, 0.808], ["Al", 0.5664, 0.4354, 0.6089], ["N", 0.8729, 0.8805, 0.4602], ["O", 0.1543, 0.7596, 0.7957], ["O", 0.5419, 0.3926, 0.8438], ["Al", 0.1714, 0.9108, 0.8166], ["Al", 0.843, 0.9629, 0.9265], ["O", 0.5467, 0.4008, 0.5529], ["N", 0.2289, 0.439, 0.6447], ["Si", 0.2897, 0.547, 0.6039], ["Si", 0.4133, 0.7319, 0.906], ["O", 0.2703, 0.7329, 0.9225], ["Al", 0.1452, 0.5863, 0.5171], ["Si", 0.6292, 0.1494, 0.9257], ["O", 0.0806, 0.9791, 0.4834], ["N", 0.4411, 0.5427, 0.6225], ["Al", 0.4454, 0.8411, 0.8059], ["Al", 0.1335, 0.2912, 0.6654], ["O", 0.1271, 0.3795, 0.7184], ["Si", 0.3142, 0.1122, 0.7738], ["N", 0.8066, 0.4105, 0.8486]]}, "structure_after_r2scan": {"lattice_angstrom": [[10.88, 0.0, 0.0], [0.0, 10.88, 0.0], [0.0, 0.0, 30.994]], "sites_fractional": [["Si", 0.9861, 0.9681, 0.4355], ["Si", 0.2825, 0.266, 0.4438], ["Si", 0.0348, 0.5244, 0.4466], ["Si", 0.2471, 0.7339, 0.4384], ["Si", 0.5204, 0.0134, 0.4378], ["Si", 0.714, 0.2355, 0.4373], ["Si", 0.473, 0.4789, 0.4363], ["Si", 0.7839, 0.7707, 0.4344], ["Si", 0.1284, 0.3716, 0.4016], ["Si", 0.3764, 0.1245, 0.3962], ["Si", 0.1284, 0.8654, 0.3927], ["Si", 0.3783, 0.626, 0.3927], ["Si", 0.6182, 0.3752, 0.3921], ["Si", 0.8813, 0.134, 0.4004], ["Si", 0.6276, 0.8697, 0.3953], ["Si", 0.8908, 0.6212, 0.3966], ["Si", 0.0041, 0.2532, 0.3534], ["Si", 0.2502, 0.0009, 0.3516], ["Si", 0.0009, 0.7467, 0.3491], ["Si", 0.2459, 0.4979, 0.3524], ["Si", 0.4973, 0.2472, 0.3494], ["Si", 0.7539, 0.0045, 0.3532], ["Si", 0.5028, 0.7501, 0.3501], ["Si", 0.7531, 0.5022, 0.3523], ["Si", 0.125, 0.125, 0.3071], ["Si", 0.375, 0.375, 0.3071], ["Si", 0.125, 0.625, 0.3071], ["Si", 0.375, 0.875, 0.3071], ["Si", 0.625, 0.125, 0.3071], ["Si", 0.875, 0.375, 0.3071], ["Si", 0.625, 0.625, 0.3071], ["Si", 0.875, 0.875, 0.3071], ["Si", 0.0, 0.0, 0.2633], ["Si", 0.25, 0.25, 0.2633], ["Si", 0.0, 0.5, 0.2633], ["Si", 0.25, 0.75, 0.2633], ["Si", 0.5, 0.0, 0.2633], ["Si", 0.75, 0.25, 0.2633], ["Si", 0.5, 0.5, 0.2633], ["Si", 0.75, 0.75, 0.2633], ["Si", 0.125, 0.375, 0.2194], ["Si", 0.375, 0.125, 0.2194], ["Si", 0.125, 0.875, 0.2194], ["Si", 0.375, 0.625, 0.2194], ["Si", 0.625, 0.375, 0.2194], ["Si", 0.875, 0.125, 0.2194], ["Si", 0.625, 0.875, 0.2194], ["Si", 0.875, 0.625, 0.2194], ["Si", 0.0, 0.25, 0.1755], ["Si", 0.25, 0.0, 0.1755], ["Si", 0.0, 0.75, 0.1755], ["Si", 0.25, 0.5, 0.1755], ["Si", 0.5, 0.25, 0.1755], ["Si", 0.75, 0.0, 0.1755], ["Si", 0.5, 0.75, 0.1755], ["Si", 0.75, 0.5, 0.1755], ["Si", 0.125, 0.125, 0.1316], ["Si", 0.375, 0.375, 0.1316], ["Si", 0.125, 0.625, 0.1316], ["Si", 0.375, 0.875, 0.1316], ["Si", 0.625, 0.125, 0.1316], ["Si", 0.875, 0.375, 0.1316], ["Si", 0.625, 0.625, 0.1316], ["Si", 0.875, 0.875, 0.1316], ["Si", 0.995, 0.0016, 0.0897], ["Si", 0.2521, 0.2455, 0.0893], ["Si", 0.9969, 0.504, 0.0876], ["Si", 0.2449, 0.7594, 0.0858], ["Si", 0.4931, 0.0026, 0.0865], ["Si", 0.751, 0.2506, 0.0877], ["Si", 0.5029, 0.5055, 0.0861], ["Si", 0.7496, 0.7448, 0.0853], ["Si", 0.1222, 0.3697, 0.0494], ["Si", 0.3659, 0.1244, 0.04], ["Si", 0.1104, 0.8865, 0.0421], ["Si", 0.3732, 0.6357, 0.0427], ["Si", 0.6366, 0.3801, 0.0427], ["Si", 0.8757, 0.1236, 0.0445], ["Si", 0.6193, 0.877, 0.0441], ["Si", 0.8749, 0.6181, 0.0375], ["Si", 0.0032, 0.2509, 0.0026], ["Si", 0.1974, 0.0442, 0.9961], ["Si", 0.9745, 0.7713, 0.9962], ["Si", 0.2684, 0.4732, 0.0099], ["Si", 0.4871, 0.2735, 0.0053], ["Si", 0.7612, 0.9834, 0.0023], ["Si", 0.5147, 0.7451, 0.9964], ["Si", 0.7872, 0.4585, 0.9916], ["N", 0.9573, 0.2413, 0.6685], ["N", 0.7286, 0.3397, 0.7079], ["N", 0.0956, 0.7513, 0.5383], ["O", 0.6851, 0.9588, 0.5359], ["Al", 0.0829, 0.3069, 0.7691], ["Al", 0.8233, 0.5438, 0.8799], ["Si", 0.982, 0.9634, 0.8611], ["N", 0.9078, 0.3027, 0.7566], ["Al", 0.7495, 0.1953, 0.7526], ["Si", 0.6342, 0.6192, 0.504], ["O", 0.8513, 0.8247, 0.5546], ["Si", 0.949, 0.9821, 0.7607], ["N", 0.9094, 0.6556, 0.8392], ["O", 0.2501, 0.123, 0.8896], ["O", 0.0063, 0.0765, 0.8949], ["Al", 0.4054, 0.4594, 0.5167], ["N", 0.0199, 0.8974, 0.7238], ["N", 0.0358, 0.41, 0.8152], ["Si", 0.1232, 0.1641, 0.913], ["N", 0.3854, 0.8588, 0.5789], ["N", 0.8633, 0.8748, 0.9782], ["O", 0.242, 0.1805, 0.4845], ["Si", 0.3025, 0.0399, 0.6713], ["Al", 0.6206, 0.5939, 0.928], ["Si", 0.2678, 0.7588, 0.6664], ["Si", 0.5218, 0.3153, 0.7941], ["O", 0.2223, 0.162, 0.6593], ["Al", 0.6032, 0.0805, 0.5125], ["O", 0.9538, 0.4646, 0.9012], ["O", 0.6825, 0.546, 0.6237], ["Al", 0.8872, 0.4983, 0.5414], ["N", 0.6227, 0.8178, 0.6214], ["N", 0.8392, 0.901, 0.8716], ["O", 0.7421, 0.2312, 0.9042], ["N", 0.0516, 0.7237, 0.95], ["Si", 0.4131, 0.5474, 0.7645], ["O", 0.7217, 0.1784, 0.6434], ["O", 0.6124, 0.6166, 0.7001], ["O", 0.8717, 0.1036, 0.5127], ["N", 0.213, 0.5048, 0.9589], ["Si", 0.6805, 0.3423, 0.5293], ["N", 0.6265, 0.1172, 0.456], ["Al", 0.523, 0.7495, 0.718], ["O", 0.9689, 0.6537, 0.7513], ["Al", 0.2114, 0.8617, 0.5943], ["O", 0.0324, 0.8346, 0.6118], ["O", 0.724, 0.3316, 0.4792], ["O", 0.3431, 0.4997, 0.7179], ["O", 0.7318, 0.6918, 0.4757], ["N", 0.4451, 0.7019, 0.767], ["Si", 0.8591, 0.6548, 0.7841], ["O", 0.8566, 0.9852, 0.6589], ["Al", 0.7315, 0.8662, 0.6656], ["O", 0.9011, 0.1192, 0.5938], ["O", 0.7925, 0.5201, 0.7717], ["Al", 0.5569, 0.6517, 0.6423], ["O", 0.712, 0.6809, 0.883], ["O", 0.5792, 0.732, 0.5358], ["Si", 0.16, 0.8688, 0.5101], ["Al", 0.1522, 0.8481, 0.9273], ["N", 0.451, 0.0168, 0.6503], ["N", 0.41, 0.1977, 0.8059], ["N", 0.275, 0.5231, 0.5493], ["N", 0.7622, 0.7745, 0.793], ["N", 0.1777, 0.6821, 0.7012], ["O", 0.7235, 0.5143, 0.5292], ["Al", 0.6655, 0.4857, 0.7311], ["Al", 0.3565, 0.4436, 0.9365], ["N", 0.8096, 0.0385, 0.757], ["N", 0.5402, 0.1414, 0.8795], ["Al", 0.6747, 0.293, 0.8552], ["O", 0.3495, 0.3565, 0.8884], ["N", 0.1087, 0.164, 0.9694], ["N", 0.0995, 0.8568, 0.8709], ["N", 0.6518, 0.2231, 0.8002], ["Al", 0.4265, 0.8392, 0.5221], ["Al", 0.3792, 0.2014, 0.8715], ["O", 0.2287, 0.9607, 0.9538], ["N", 0.4569, 0.5738, 0.9054], ["N", 0.2208, 0.9075, 0.6547], ["Al", 0.5147, 0.019, 0.7059], ["O", 0.0563, 0.2237, 0.5437], ["Si", 0.4669, 0.8789, 0.6252], ["Al", 0.3913, 0.4262, 0.6665], ["Al", 0.1854, 0.5168, 0.6975], ["Si", 0.1516, 0.6156, 0.9307], ["O", 0.485, 0.972, 0.4917], ["O", 0.9033, 0.4883, 0.679], ["N", 0.6974, 0.0263, 0.9511], ["Si", 0.0705, 0.4313, 0.8691], ["O", 0.5483, 0.2252, 0.9596], ["N", 0.5105, 0.5579, 0.483], ["Al", 0.4114, 0.4797, 0.8568], ["N", 0.4279, 0.7624, 0.667], ["N", 0.3553, 0.0536, 0.7248], ["O", 0.8322, 0.3331, 0.5538], ["Al", 0.8344, 0.9474, 0.5123], ["Al", 0.8459, 0.349, 0.9222], ["Si", 0.7934, 0.7685, 0.8476], ["N", 0.52, 0.3287, 0.6527], ["O", 0.2336, 0.6871, 0.6181], ["Al", 0.0903, 0.7528, 0.7431], ["Si", 0.9127, 0.1984, 0.5499], ["N", 0.3883, 0.3841, 0.989], ["O", 0.6376, 0.2045, 0.544], ["N", 0.0194, 0.9899, 0.8085], ["Al", 0.6843, 0.8241, 0.5663], ["N", 0.7419, 0.4823, 0.9346], ["N", 0.1595, 0.6179, 0.4575], ["Si", 0.9734, 0.7446, 0.5735], ["N", 0.2897, 0.8164, 0.4858], ["Al", 0.0804, 0.693, 0.8452], ["O", 0.8503, 0.7503, 0.6631], ["Al", 0.6944, 0.913, 0.7666], ["Si", 0.8819, 0.4018, 0.8009], ["Si", 0.8861, 0.3521, 0.7005], ["O", 0.6174, 0.6464, 0.9804], ["N", 0.9231, 0.6033, 0.5875], ["N", 0.8931, 0.3401, 0.9778], ["N", 0.0003, 0.502, 0.5005], ["O", 0.0979, 0.2993, 0.8921], ["Si", 0.6312, 0.2513, 0.6765], ["O", 0.476, 0.798, 0.9462], ["Si", 0.8642, 0.1344, 0.6433], ["Al", 0.842, 0.5917, 0.6397], ["N", 0.5291, 0.4365, 0.7602], ["Al", 0.141, 0.1122, 0.5177], ["O", 0.6042, 0.1521, 0.716], ["O", 0.1797, 0.1803, 0.7733], ["O", 0.1816, 0.976, 0.5496], ["Al", 0.9816, 0.8673, 0.6658], ["N", 0.3789, 0.376, 0.4645], ["O", 0.3041, 0.9709, 0.8028], ["N", 0.6265, 0.8847, 0.7123], ["Al", 0.5541, 0.0913, 0.8226], ["O", 0.4126, 0.7894, 0.8599], ["N", 0.1492, 0.5671, 0.8769], ["N", 0.5603, 0.9459, 0.7987], ["O", 0.3395, 0.507, 0.8079], ["Al", 0.5622, 0.4343, 0.6081], ["N", 0.8712, 0.8829, 0.4595], ["O", 0.1512, 0.7561, 0.7968], ["O", 0.5388, 0.3862, 0.8427], ["Al", 0.1661, 0.9072, 0.8183], ["Al", 0.8013, 0.9192, 0.9275], ["O", 0.5436, 0.4022, 0.5521], ["N", 0.2245, 0.438, 0.6443], ["Si", 0.2863, 0.5457, 0.6032], ["Si", 0.4072, 0.7274, 0.9065], ["O", 0.2638, 0.7276, 0.9222], ["Al", 0.1435, 0.5895, 0.5163], ["Si", 0.626, 0.1438, 0.9261], ["O", 0.0783, 0.981, 0.483], ["N", 0.4367, 0.541, 0.6225], ["Al", 0.4404, 0.8342, 0.8065], ["Al", 0.1293, 0.2896, 0.6645], ["O", 0.1212, 0.3764, 0.7177], ["Si", 0.3098, 0.1067, 0.7734], ["N", 0.7949, 0.404, 0.8457]]}, "definitions": "The barrier for holes is the channel's valence edge less the insulator's, and that for electrons is the insulator's conduction edge less the channel's. By our own rule, the glass's valence edge passes over one filled level for every 20 anions, which in oxides usually puts it 0.2 to 0.7 eV under the highest, and with nitrogen can put it further. Its conduction edge passes over up to as many empty levels that are spread over fewer than ten atoms.", "run_times": ["r²SCAN and HSE06 on the channel's crystal in our DFT code (8 atoms): 26 s on 16 vCPUs (Intel Xeon).", "melt, quench and vibrations of the glass with PET-MAD, 6 runs (130 atoms): 3,363 to 4,250 s each on 4 vCPUs (AMD EPYC).", "r²SCAN relaxation of the glass in our DFT code, 6 runs (130 atoms): 141 to 482 s each on 16 vCPUs (AMD EPYC, Intel Xeon).", "levels of the glass in our DFT code, once with HSE06 and twice with dielectric-dependent PBE0, 6 runs (130 atoms): 267 to 592 s each on 16 vCPUs (Intel Xeon).", "melt and quench of the insulator on the channel with PET-MAD, 10 runs (247 atoms): 721 to 1,587 s each on 16 vCPUs (AMD EPYC, Intel Xeon).", "r²SCAN relaxation of the stack in our DFT code, 10 runs (247 atoms): 88 to 281 s each on 16 vCPUs (AMD EPYC, Intel Xeon)."]}